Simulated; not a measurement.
{"formula": "InGaTe2", "space_group": "I4/mcm", "property": "Seebeck coefficient against doping and temperature", "of": {"carriers": "electrons"}, "method": {"name": "Boltzmann equation at a constant relaxation time, on r²SCAN's bands with spin–orbit coupling and without rVV10", "program": "The DFT code and BoltzTraP2 26.3.1", "known_error": "In our tests on six undoped semimetals at 300 K, it had the wrong sign in four, and missed the measured coefficients by 9 to 177 μV/K. In later tests with the DFT code on ScAs and WSi₂, whose bands overlap by over 1 eV, it had the right signs, and missed their small coefficients by up to 7 μV/K. In our tests on 18 doped crystals with gaps under 1 eV in r²SCAN, it missed 76 measured coefficients by 24 μV/K in the median, and nine in ten by under 100."}, "notes": ["BoltzTraP2 interpolated the bands from 278 k-points that symmetry leaves distinct, and misses further points near the edges by about 1 meV.", "Each mass is that of one parabolic band with as many electrons and the same conductivity or Seebeck coefficient. Those are of the electrons alone, and count the undoped crystal's own among them.", "The values without an axis are for grains of all orientations side by side.", "While one sign of carrier conducts, the coefficient depends on how the relaxation time changes with energy, and not on its length. The second set of values has scattering in proportion to the density of states, which in doped crystals missed measurements by more, nearly always falling short, and sometimes had the wrong sign. Among undoped semimetals it had the measured sign in CoSi, NbP, NbAs, TaAs and ScAs, but on r²SCAN's bands not in Fe₂VAl.", "Doping only moves the Fermi level in the static crystal's bands, which is crude at 10²¹ per cm³. Phonon drag and polarons are left out, and whether the crystal can be so doped or so heated isn't calculated."], "caution": "Some of these results are doubtful; see the notes after them.", "structure": {"cell": {"a": 8.41, "c": 6.743}, "sites": [["In", "4a", 0, 0, 0.25], ["Ga", "4b", 0, 0.5, 0.25], ["Te", "8h", 0.1717, 0.6717, 0]], "relaxed_in": "r²SCAN+rVV10", "starting_structure": "a calculated one from the Materials Project"}, "values": {"net_doping_per_cm3": [1e+18, 1e+19, 1e+20, 1e+21], "seebeck_coefficient_microvolt_per_K": {"300 K": [-16, -33, -93, -24], "600 K": [-26, -35, -100, -47], "900 K": [-38, -43, -91, -70]}, "seebeck_coefficient_with_scattering_by_density_of_states_microvolt_per_K": {"300 K": [17, 5, -68, -4], "600 K": [14, 8, -49, -10], "900 K": [7, 4, -31, -19]}, "seebeck_coefficient_by_axis_microvolt_per_K": {"a": {"300 K": [9, -9, -84, -22], "600 K": [7, -2, -75, -44], "900 K": [-2, -8, -59, -66]}, "c": {"300 K": [-123, -128, -117, -27], "600 K": [-163, -166, -164, -53], "900 K": [-171, -173, -178, -77]}}, "conductivity_over_relaxation_time_1e18_per_ohm_m_s": {"300 K": [4.5, 4.6, 8.3, 75], "600 K": [8.8, 8.9, 11, 72], "900 K": [14, 14, 16, 68]}, "conductivity_over_relaxation_time_by_axis_1e18_per_ohm_m_s": {"a": {"300 K": [5.5, 5.5, 9.0, 69], "600 K": [11, 11, 12, 67], "900 K": [16, 16, 17, 63]}, "c": {"300 K": [2.5, 2.8, 6.9, 87], "600 K": [5.1, 5.4, 9.4, 83], "900 K": [8.5, 8.8, 13, 78]}}, "undoped_seebeck_coefficient_microvolt_per_K": {"300 K": -14, "600 K": -25, "900 K": -37}, "undoped_seebeck_coefficient_with_scattering_by_density_of_states_microvolt_per_K": {"300 K": 18, "600 K": 15, "900 K": 8}, "undoped_seebeck_coefficient_by_axis_microvolt_per_K": {"a": {"300 K": 11, "600 K": 8, "900 K": -2}, "c": {"300 K": -122, "600 K": -163, "900 K": -171}}, "undoped_conductivity_over_relaxation_time_1e18_per_ohm_m_s": {"300 K": 4.5, "600 K": 8.8, "900 K": 14}, "undoped_conductivity_over_relaxation_time_by_axis_1e18_per_ohm_m_s": {"a": {"300 K": 5.5, "600 K": 11, "900 K": 16}, "c": {"300 K": 2.5, "600 K": 5.0, "900 K": 8.5}}, "undoped_carriers_of_each_sign_per_cm3": {"300 K": 2.6e+19, "600 K": 5.7e+19, "900 K": 9.3e+19}, "fermi_level_above_the_conduction_band_bottom_eV": {"300 K": [0.0, 0.0, 0.06, 0.37], "600 K": [-0.01, 0.0, 0.05, 0.36], "900 K": [-0.02, -0.01, 0.04, 0.35]}, "conductivity_mass_in_electron_masses": {"300 K": [0.35, 0.35, 0.38, 0.37], "600 K": [0.37, 0.37, 0.37, 0.39], "900 K": [0.37, 0.37, 0.37, 0.41]}, "seebeck_mass_in_electron_masses": {"300 K": [0.98, 0.98, 0.95, 0.79], "600 K": [0.94, 0.94, 0.93, 0.79], "900 K": [0.91, 0.91, 0.9, 0.81]}, "highest_power_factor_over_relaxation_time_1e10_W_per_m_K2_s": {"300 K": 8.6, "600 K": 25, "900 K": 41}, "doping_at_that_power_factor_per_cm3": {"300 K": 2e+20, "600 K": 4e+20, "900 K": 5e+20}, "seebeck_coefficient_at_that_power_factor_microvolt_per_K": {"300 K": -75, "600 K": -93, "900 K": -101}, "with_a_coefficient_of_at_least_100_microvolt_per_K": {"highest_power_factor_over_relaxation_time_1e10_W_per_m_K2_s": {"600 K": 25}, "doping_at_that_power_factor_per_cm3": {"600 K": 3e+20}, "seebeck_coefficient_at_that_power_factor_microvolt_per_K": {"600 K": -101}}, "overlap_of_these_bands_eV": 0.05}, "ground_state": {"method": "r²SCAN+rVV10", "program": "dft", "energy_above_hull_meV_per_atom": 79, "magnetic_order": "none"}, "notes_on_the_results": {"notes": ["The undoped crystal's own electrons and holes change the coefficient by 10 μV/K or more up to 10²⁰ per cm³ at 300 K, up to 10²⁰ at 600 K and up to 10²⁰ at 900 K, and the second set's often at heavier doping and lower temperature too. Those values hang on the overlap, and on giving electrons and holes the same relaxation time. r²SCAN can close a real gap. HSE06 gives these bands a gap of 0.05 eV.", "The bands have an overlap of 0.05 eV, against an overlap of 0.05 eV without spin–orbit coupling. A narrow gap or an overlap can change much with the method, and these results with it.", "Within 0.3 eV of their bottom, the conduction bands have minima at a point near k = (0.92, 0.03, 0.14) (2 valleys) and at a point near k = (0.5, 0.5, 0.25) (4 valleys, 0.02 eV higher). Here k is in the reciprocal axes of the conventional cell. Valleys with a barrier of under 15 meV between them count as one.", "If the real crystal has a gap, even HSE06 may leave it too narrow or closed, since the structure was relaxed without one, which can move the bonds that set it.", "The undoped values hang on the overlap, and the coefficient above all on the assumption that electrons and holes have the same relaxation time. At 300, 600 and 900 K the two sets disagree even in its sign, so the bands alone don't settle it.", "The highest power factor is sought among the dopings of 10¹⁷ to 10²¹ per cm³ that give the coefficient the carriers' own sign, and leave the Fermi level within 0.5 eV of the overlap. At 300 and 600 K its coefficient is under 100 μV/K in size, so the carriers' own conduction of heat would leave a poor thermoelectric.", "The remaining notes are on the crystal's structure and ground state.", "The ground state's bands, in r²SCAN+rVV10, touch or overlap only slightly, and that functional can close a real gap."]}, "run_times": {"this_property": ["r²SCAN single point, 2 runs (8 atoms): 6 s (45 k-points) and 13 s (360 k-points) on 4 vCPUs (AMD EPYC).", "r²SCAN single point with band energies, 3 runs (8 atoms, 192 k-points): from 14 s (bands at 35 k-points) to 22 s (bands at 94 k-points) on 4 vCPUs (AMD EPYC), summing to 54 s.", "r²SCAN single point with band energies (8 atoms, 192 k-points, bands at 309 k-points): 12 s on 16 vCPUs (AMD EPYC).", "r²SCAN+SOC single point with band energies, 4 runs (8 atoms, 6×6×6 k-mesh): from 21 s (bands at 27 k-points) to 36 s (bands at 124 k-points) on 16 vCPUs (AMD EPYC), summing to 1.7 min.", "BoltzTraP2, band interpolation and Boltzmann transport (8 atoms, 4 bands, 278 irreducible k-points): 8 s on 4 vCPUs (AMD EPYC).", "BoltzTraP2, band interpolation and search for valleys (8 atoms, 4 bands, 278 irreducible k-points): 7 s on 4 vCPUs (AMD EPYC).", "Together these used 36 vCPU-minutes."]}}